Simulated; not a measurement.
{"formula": "Tl2Hg3Te4", "space_group": "C2/c", "property": "the band gap in LAK, TASK, mTASK or HLE17, semilocal stand-ins for a hybrid", "method": {"name": "a meta-GGA made for gaps, starting from the crystal as relaxed in r²SCAN+rVV10", "program": "VASP 6.6.1", "settings": {"functional": "mTASK"}, "run_in": "mTASK", "in_general": "Each meta-GGA is self-consistent on the ground state's structure and magnetic order, without spin–orbit coupling. Against measured gaps, our mean signed errors for s–p semiconductors and for insulators over 4.5 eV were: TASK +0.1 and −0.5 eV, mTASK +0.4 and +0.5, LAK −0.2 and −2.4, HLE17 −0.3 and −1.7, and r²SCAN −0.6 and −2.5. All were low for oxides with empty d shells, and TASK averaged −0.7 in oxides and fluorides. VASP gives the levels, and our own scripts find the band edges. Any check in GPAW calls Libxc through a wrapper of our own for LAK and HLE17, and makes some of its PAW files afresh.", "caveats": ["With Tl, Pb or Bi, mTASK's gaps lay 1.0 eV over the measured ones on average in our six tests, partly for want of spin–orbit coupling."]}, "notes": ["With Tl, Pb or Bi, mTASK's gaps lay 1.0 eV over the measured ones on average in our six tests, partly for want of spin–orbit coupling."], "values": {"band_gap_in_mTASK_in_eV": 1.37, "excess_of_the_least_direct_gap_over_the_band_gap_in_mTASK_in_eV": 0}, "structure": {"cell": {"a": 12.718, "b": 7.432, "c": 13.809, "beta": 117.38}, "sites": [["Tl", "8f", 0.1561, 0.0887, 0.0424], ["Hg", "4e", 0, 0.1399, 0.25], ["Hg", "8f", 0.0571, 0.3749, 0.6521], ["Te", "8f", 0.1064, 0.3658, 0.4368], ["Te", "8f", 0.1872, 0.0964, 0.7698]], "relaxed_in": "r²SCAN+rVV10", "starting_structure": "a measured one from the Crystallography Open Database"}, "notes_on_the_results": {"notes": ["Band gap in mTASK, by VASP, on the structure that r²SCAN+rVV10 gave: 1.37 eV, direct, at Γ.", "Band gap in r²SCAN+rVV10 itself, by our DFT code in the ground state: 0.96 eV, direct, at Γ."]}, "run_times": {"this_calculation": ["VASP, mTASK ground state and band-edge search (18 atoms, 48 k-points): 21 min on 16 vCPUs (AMD EPYC)."]}}